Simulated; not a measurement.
{"formula": "Cd5ZnO6", "space_group": "C2/m", "property": "lattice thermal conductivity", "of": {"temperature_K": 600}, "method": {"name": "the phonons' Boltzmann equation with three-phonon, four-phonon and isotope scattering, and wave-like tunnelling between branches, on forces from r²SCAN", "program": "The DFT code, phono3py 4.13 and FourPhonon 1.3, with our own scripts for the force constants", "known_error": "In our tests near 300 K, some in PBEsol, crystals that were too anharmonic for this method or had imaginary modes came out at 0.3 to 4 times the measured value."}, "notes": ["Cd and Zn are ordered here on sites with like surroundings, over which a real sample may mix them at random. The conductivity is the ordered model's. Scattering by disorder is left out, so the disordered alloy's may be several times lower, above all where it mixes unlike masses.", "An element's sites are numbered in the order in which the structure lists them.", "Wavevectors q are in the reciprocal axes of the conventional cell.", "The remaining notes are on the crystal's structure and ground state.", "The gap of an oxide of Zn, Cd, In or tetravalent Sn in r²SCAN is often half the real one."], "caution": "Some of these results are doubtful; see the notes after them.", "values": {"conductivity_W_per_m_K": null}, "structure": {"cell": {"a": 5.679, "b": 9.861, "c": 5.672, "beta": 109.41}, "sites": [["Cd", "2a", 0, 0, 0], ["Cd", "4g", 0, 0.334, 0], ["Cd", "4h", 0, 0.1668, 0.5], ["Zn", "2d", 0, 0.5, 0.5], ["O", "4i", 0.2675, 0, 0.7306], ["O", "8j", 0.2413, 0.3411, 0.7446]], "relaxed_in": "r²SCAN", "starting_structure": "a calculated one from the Alexandria database"}, "ground_state": {"method": "r²SCAN", "program": "dft", "energy_above_hull_meV_per_atom": 43, "magnetic_order": "none"}, "notes_on_the_results": {"notes": ["The conductivity isn't settled, since at 600 K the calculated widths of its phonons are on average 23.1% of their frequencies, counting none as over 100%, and we trust this perturbation theory only up to 8%. The fitted force constants give no imaginary phonon.", "The solution itself came to 1.68 W/(m K), as a mean over directions. That and the figures below may be far off, and count as no values. In our tests, crystals that were too anharmonic mostly came out at 0.4 to 0.9 times their measured conductivities, but CuI at 4 times. The force constants were fitted to the forces in 118 randomly displaced supercells, without the long-range forces of Born charges, for which the crystal's gap in r²SCAN is too narrow.", "By direction, the solution came to 1.78 W/(m K) along a, 1.63 along b and 1.68 along c, and its principal values are 1.61, 1.63 and 1.79. The lowest lies 18° from the normal to a and b.", "The heat capacity is 3.21 MJ/(m³ K). In displacements as large as classical thermal motion's, the cubic forces are 29% of the harmonic ones. The strongest bonds set that figure, which says little of a loosely held atom. Over all the modes, most of which carry little heat, the phonons' widths are on average 23.1% of their frequencies. Four-phonon collisions make 28% of the scattering of those that carry the heat.", "Half of the heat is carried by phonons below 44 cm⁻¹, and nine tenths below 161, in a spectrum that reaches 489. Half is carried by free paths of over 9.0 nm, in modes that hold 0.40% of the heat capacity. Half is carried by phonons that are faster than 2.5 km/s, and half by those that live longer than 3.3 ps. These medians follow whichever modes still carry the heat, so more scattering can raise them.", "By frequency, in steps of 50 cm⁻¹ from zero, the shares of the heat are 55, 26, 9, 3, 1, 1 and 2%, with 3% above 350. By branch, counted from the lowest at each wavevector, the first 6 carry 18, 41, 19, 1, 1 and 1%, and the other 30 together 18%.", "These are the 8 modes with the largest shares of the heat on this mesh of 810 wavevectors, each with its number of equivalent wavevectors, its frequency, speed and lifetime, and their joint share: branch 2 at q = (0, 1/5, 0), ×2, 18 cm⁻¹, 2.6 km/s, 84 ps, 7.5%; branch 2 at q = (1/9, 1/5, 0), ×4, 26 cm⁻¹, 2.6 km/s, 27 ps, 4.0%; branch 1 at q = (1/9, 0, −1/9), ×2, 21 cm⁻¹, 2.6 km/s, 45 ps, 3.8%; branch 2 at q = (1/9, 0, −1/9), ×2, 22 cm⁻¹, 2.6 km/s, 38 ps, 3.4%; branch 3 at q = (1/9, 0, 0), ×2, 36 cm⁻¹, 5.2 km/s, 9.7 ps, 3.2%; branch 3 at q = (0, 0, 1/9), ×2, 37 cm⁻¹, 5.3 km/s, 8.9 ps, 3.1%; branch 2 at q = (0, 1/5, 1/9), ×4, 26 cm⁻¹, 2.6 km/s, 20 ps, 2.9%; branch 2 at q = (1/9, 1/5, 1/9), ×4, 34 cm⁻¹, 2.5 km/s, 20 ps, 2.2%. The modes nearest Γ also stand for the longer waves that the mesh misses, so their shares, and those of the lowest frequencies, depend on the mesh. The four-phonon rates are sampled at random, so the lifetime and share of a mode that is scattered mostly that way can be far off.", "It would be 27% higher without four-phonon scattering, the same with one isotope of each element, and the same by relaxation times. Tunnelling between modes gives 42% of it, or 0.70 W/(m K), which is left out of the shares of the heat above. Our own correction for the longest sound waves, which phono3py's mesh samples poorly, gives 10% of the conductivity. In grains of 100 nm, whose walls scatter every phonon, it is 1.46 W/(m K), or 87% as much. That includes 0.70 W/(m K) of tunnelling, which was calculated again with the walls' scattering added to the modes' widths. Of the heat in those grains, tunnelling aside, half is carried below 56 cm⁻¹ and nine tenths below 199, and the lowest three branches carry 73%. With tunnelling, the conductivity within such a grain is 1.56 W/(m K) along a, 1.36 along b and 1.48 along c. Tunnelling isn't calculated again for the mean values without four-phonon scattering and with one isotope of each element, but is held at 0.70 W/(m K).", "By the fitted force constants, the lowest optical mode at Γ is 97 cm⁻¹, with 86% of its kinetic energy on Cd (54% on Cd1 and 20% on Cd2) and 11% on Zn; and the lowest mode of the waves that double the cell, at q = (0, 0, 1/2), is 67 cm⁻¹, moving the atoms mostly along a, with 86% of its kinetic energy on Cd (49% on Cd2 and 37% on Cd1) and 14% on O. A mode can be low because its atoms are heavy, so these shares needn't show which atom is held most loosely.", "At 600 K its phonons are strongly damped. Heat then also shifts their frequencies, which is left out, and can change the value by a third or more. This cell is nearly made up of copies of a smaller one, whose branches it folds together, so tunnelling's share isn't settled. In our test, on structures that a learned potential relaxed and with its forces, practically pure MgO, Si and AlN in cells of 16 to 64 atoms got 11 to 25% less conductivity than in their own cells, and up to 22% of it counted as tunnelling, against under 1%.", "A separate calculation of its harmonic spectrum, by frozen waves, found no imaginary mode at its own wavevectors."]}, "run_times": {"this_property": ["Drawing of randomly displaced supercells: 3 s on 4 vCPUs (AMD EPYC).", "r²SCAN single point, 122 runs: from 20 s (36 atoms, 45 k-points) to 87 s (60 atoms, 72 k-points) on 16 vCPUs (AMD EPYC), summing to 74 min.", "phono3py and FourPhonon, phonon Boltzmann transport with three-phonon scattering and randomly sampled four-phonon processes, after a fit of force constants to given forces (12 atoms, 810 three-phonon q-points): 7.0 min on 16 vCPUs (AMD EPYC).", "Together these used 22 vCPU-hours."]}}